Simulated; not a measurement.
{"formula": "C4H8N16O2", "space_group": "P-1", "property": "relaxed structure and formation energy", "method": {"name": "r²SCAN+rVV10", "program": "dft", "known_error": "On molecular and organic crystals with hydrogen in our tests, none with a Hubbard U, it put 14 formation energies 0.1 eV per atom below their measured enthalpies, and made volumes 5% too small, on average. Its competing phases and elements may have used any of our builds. Put on one zero, their energies agreed within 0.13 meV per atom in nine of ten, but about one magnetic run in fifty ended in another state."}, "notes": ["DFT took every step of the relaxation. No distortion of lower symmetry was looked for, except any that an order of spins or orbitals brings, so the crystal may be unstable against one.", "The hull is built from a list of measured and predicted phases of these elements, in the same method. Most of those were relaxed by a learned potential and then loosely by DFT, which in a few left the potential's cell as it was.", "The formation energy leaves out zero-point energy, which matters with so much hydrogen, and in our tests those of compounds rich in N–H bonds lay 0.06 to 0.19 eV per atom below their measured enthalpies.", "The cohesive energy is relative to free atoms, and not to free molecules.", "An organic compound can lie far above the hull and still keep, since its bonds change only over high barriers.", "The groups are judged by their atoms' distances, and leave out bonds to metals.", "A label such as C1 counts that element's sites, in the structure's order.", "The formation energy is relative to graphite, H₂ molecules, O₂ molecules and N₂ molecules.", "Another structure of this formula may hold other molecules, as an isomer does, and then isn't a form of the same compound."], "caution": "Some of these results are doubtful; see the notes after them.", "values": {"formation_energy_eV_per_atom": 0.144, "energy_above_hull_meV_per_atom": 469, "cohesive_energy_eV_per_atom": 4.25, "band_gap_eV": 1.71, "gap_is_direct": true, "least_direct_gap_eV": 1.71, "density_g_per_cm3": 1.84, "volume_Å3_per_atom": 9.4, "magnetic_order": "none", "covalent_groups_of_non_metals_per_formula_unit": {"C2N10O2": 1, "C2H8N6": 1}, "dimensions_of_bonding": 0, "is_polar": false, "nearest_neighbours_Å": {"H–N": 1.02, "C–H": 1.08, "N–N": 1.28, "O–N": 1.28, "C–N": 1.31}, "neighbours": {"C1, C3 and C4": "3 N at 1.31 to 1.38 Å", "C2": "1 H at 1.08 Å and 2 N at 1.31 and 1.34 Å (N–C–N 107°)", "H1 and H4": "1 N at 1.05 to 1.06 Å, facing 1 O at 1.63 to 1.67 Å (N–H···O 168 to 175°)", "H2 and H3": "1 N at 1.04 Å, facing 1 N at 1.78 to 1.93 Å (N–H···N 162 to 173°)", "H5": "1 C at 1.08 Å", "H6": "1 N at 1.02 Å, facing 1 O at 2.10 Å (N–H···O 139°)", "H7": "1 N at 1.05 Å, facing 1 N at 1.73 Å (N–H···N 172°)", "H8": "1 N at 1.02 Å, facing 1 N at 2.06 Å (N–H···N 160°)", "O1 and O2": "1 N at 1.28 to 1.29 Å", "N1, N4, N6, N7 and N16": "1 C at 1.31 to 1.36 Å and 1 N at 1.28 to 1.37 Å (C–N–N 104 to 115°)", "N2 and N9": "1 H at 1.04 to 1.05 Å, 1 C at 1.31 to 1.34 Å and 1 N at 1.37 to 1.42 Å (C–N–N 112 to 116°)", "N3 and N14": "1 O at 1.28 to 1.29 Å, 1 N at 1.33 Å and 1 C at 1.36 to 1.37 Å", "N5": "3 H (1 at 1.04, 1 at 1.05 and 1 at 1.06 Å) and 1 N at 1.42 Å", "N8, N10, N12 and N13": "2 N at 1.32 to 1.33 Å (105 to 113° apart)", "N11": "2 C at 1.34 and 1.38 Å and 1 N at 1.39 Å", "N15": "2 H at 1.02 Å (112° apart) and 1 N at 1.39 Å"}, "lowest_mixture_of_other_formulas": [{"formula": "N2", "space_group": "P4_2/mnm", "share_of_atoms": 0.4, "formation_energy_eV_per_atom": -0.047, "structure_is_from": "the Materials Project"}, {"formula": "NH4CH2O2N", "space_group": "Ibam", "share_of_atoms": 0.367, "formation_energy_eV_per_atom": -0.731, "structure_is_from": "the Materials Project"}, {"formula": "C3H6N6", "space_group": "P2_1/c", "share_of_atoms": 0.167, "formation_energy_eV_per_atom": -0.23}, {"formula": "C", "share_of_atoms": 0.067}], "energy_above_that_mixture_meV_per_atom": 469}, "measured": ["The calculation began from the structure of COD 7055495 (Wu et al., New J. Chem., 2016, doi:10.1039/C6NJ00308G).", "Measured: volume 9.30 Å³/atom (298 K, diffraction)."], "structure": {"cell": {"a": 8.309, "b": 8.489, "c": 9.893, "alpha": 85.5, "beta": 112.89, "gamma": 117.83}, "sites": [["C", "2i", 0.0452, 0.0778, 0.3623], ["C", "2i", 0.2184, 0.3972, 0.0019], ["C", "2i", 0.2049, 0.5015, 0.1893], ["C", "2i", 0.3723, 0.871, 0.7553], ["H", "2i", 0.0606, 0.635, 0.3565], ["H", "2i", 0.028, 0.4187, 0.3518], ["H", "2i", 0.0786, 0.8148, 0.0616], ["H", "2i", 0.2151, 0.5722, 0.4982], ["H", "2i", 0.274, 0.375, 0.9269], ["H", "2i", 0.3898, 0.3776, 0.7509], ["H", "2i", 0.4125, 0.6882, 0.3794], ["H", "2i", 0.459, 0.2232, 0.8305], ["O", "2i", 0.0218, 0.2165, 0.7043], ["O", "2i", 0.3229, 0.5872, 0.6775], ["N", "2i", 0.0275, 0.3653, 0.1197], ["N", "2i", 0.0423, 0.3032, 0.0037], ["N", "2i", 0.0935, 0.9442, 0.3606], ["N", "2i", 0.1466, 0.9586, 0.7047], ["N", "2i", 0.1319, 0.5547, 0.3823], ["N", "2i", 0.1774, 0.8284, 0.6899], ["N", "2i", 0.2113, 0.2245, 0.4444], ["N", "2i", 0.2867, 1.0083, 0.4415], ["N", "2i", 0.263, 0.6106, 0.3092], ["N", "2i", 0.3152, 1.0101, 0.1327], ["N", "2i", 0.3266, 0.5264, 0.1181], ["N", "2i", 0.3525, 0.177, 0.4899], ["N", "2i", 0.3717, 0.1742, 0.1846], ["N", "2i", 0.4315, 0.7493, 0.7443], ["N", "2i", 0.475, 0.3483, 0.8447], ["N", "2i", 0.4666, 0.9776, 0.1673]], "relaxed_in": "r²SCAN+rVV10", "before_relaxation": {"source": "a measured one from the Crystallography Open Database", "space_group": "P-1", "cell": {"a": 7.972, "b": 8.192, "c": 10.269, "alpha": 90.38, "beta": 110.22, "gamma": 115.52}, "sites": [["C", "2i", 0.045, 0.0409, 0.3622], ["C", "2i", 0.2158, 0.3897, 0.0143], ["C", "2i", 0.2213, 0.4805, 0.2082], ["C", "2i", 0.369, 0.8973, 0.7474], ["H", "2i", 0.0597, 0.6963, 0.2972], ["H", "2i", 0.0609, 0.4194, 0.3693], ["H", "2i", 0.061, 0.7782, 0.0493], ["H", "2i", 0.2134, 0.5659, 0.4885], ["H", "2i", 0.2521, 0.3728, 0.9403], ["H", "2i", 0.3963, 0.4139, 0.7535], ["H", "2i", 0.421, 0.6351, 0.3846], ["H", "2i", 0.436, 0.2681, 0.8141], ["O", "2i", 0.0082, 0.2488, 0.7169], ["O", "2i", 0.3195, 0.61, 0.6687], ["N", "2i", 0.0395, 0.3596, 0.1412], ["N", "2i", 0.0425, 0.3047, 0.0184], ["N", "2i", 0.0993, 0.9127, 0.3563], ["N", "2i", 0.1464, 0.9932, 0.7052], ["N", "2i", 0.1526, 0.5373, 0.3948], ["N", "2i", 0.1759, 0.8607, 0.6845], ["N", "2i", 0.2, 0.1858, 0.448], ["N", "2i", 0.2879, 0.9736, 0.4356], ["N", "2i", 0.2942, 0.5661, 0.3381], ["N", "2i", 0.3218, 0.9887, 0.1399], ["N", "2i", 0.334, 0.5059, 0.134], ["N", "2i", 0.3466, 0.1412, 0.4889], ["N", "2i", 0.3803, 0.1572, 0.1927], ["N", "2i", 0.4272, 0.7743, 0.736], ["N", "2i", 0.4645, 0.3858, 0.8309], ["N", "2i", 0.4754, 0.9515, 0.1732]]}}, "notes_on_the_results": {"notes": ["The crystal's relaxation moved far from the starting structure.", "The strongest bonds, judged by their lengths, form separate C₂H₈N₆ and C₂O₂N₁₀ groups, and the shortest contact between those is H–O at 1.63 Å. Between atoms other than H it is O–N at 2.69 Å.", "Started from a learned potential's guess instead, DFT ends with 50 of the 60 atoms over 0.15 Å from the places that are given, by up to 0.56 Å for N, in a cell that is strained by up to 10%. That is 13 meV higher for all 60 atoms together.", "Another structure of this formula, in space group P-1 too, is level with the crystal, and its volume is about 4% larger.", "No moments survive from a start with parallel spins.", "The band gap is direct, at the zone-boundary point k = (0.5, 0, −0.5). Here k is in the reciprocal axes of the conventional cell.", "In our tests on crystals of molecules, so narrow a gap in r²SCAN+rVV10 was typically 25 to 40% narrower than HSE06's, which may itself be too narrow."]}, "run_times": {"relaxation_and_ground_state": ["The learned potential PET-MAD, first guess at the structure, which DFT may not use (60 atoms): 37 s on 4 vCPUs (AMD EPYC).", "r²SCAN+rVV10 single point, 2 runs (60 atoms, 18 k-points, spin-polarised): 9 to 23 s each on 16 vCPUs.", "r²SCAN+rVV10 relaxation, 7 runs (60 atoms): from 13 s (18 k-points, 2 steps) to 68 s (18 k-points, 13 steps) on 16 vCPUs (Intel Xeon), summing to 5.7 min.", "r²SCAN+rVV10 single point with band energies, 2 runs (60 atoms, 18 k-points): 18 s (bands at 24 k-points) and 60 s (bands at 97 k-points) on 16 vCPUs (Intel Xeon).", "Together these used 2.0 vCPU-hours."]}}